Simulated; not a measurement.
{"formula": "RbNiVS3", "space_group": "P2_1/m", "property": "relaxed structure and formation energy", "method": {"name": "r²SCAN", "program": "dft", "known_error": "On magnetic metals in our tests, it missed measured formation enthalpies by 0.08 eV per atom and volumes by 2% on average. Its competing phases and elements may have used any of our builds. Put on one zero, their energies agreed within 0.13 meV per atom in nine of ten, but about one magnetic run in fifty ended in another state."}, "notes": ["A learned potential took the relaxation's first steps, and DFT finished it. No distortion of lower symmetry was looked for, except any that an order of spins or orbitals brings, so the crystal may be unstable against one.", "The hull is built from a list of measured and predicted phases of these elements, in the same method. Most of those were relaxed by a learned potential and then loosely by DFT, which in a few left the potential's cell as it was.", "In our tests the cohesive energies of 22 transition metals missed by 0.4 eV per atom on average, and a compound carries its elements' errors in proportion.", "The states at the Fermi level are averaged over about 0.1 eV.", "A label such as S1 counts that element's sites, in the structure's order.", "Our list of phases has no other structure of this formula, so none was compared.", "Without a U, r²SCAN can turn an insulating sulfide or selenide with moments into a metal, as r²SCAN did GaV₄S₈ in our tests, though most such metals had no gap in HSE06 either.", "r²SCAN can give a metal moments that are too large, or that the real one lacks, and can choose the wrong order."], "caution": "Some of these results are doubtful; see the notes after them.", "structure": {"cell": {"a": 8.505, "b": 3.571, "c": 9.378, "beta": 118.4}, "sites": [["Rb", "2e", 0.0171, 0.25, 0.2556], ["Ni", "2e", 0.5178, 0.25, 0.601], ["V", "2e", 0.4662, 0.25, 0.1552], ["S", "2e", 0.3434, 0.25, 0.864], ["S", "2e", 0.6578, 0.25, 0.4406], ["S", "2e", 0.7287, 0.25, 0.8558]], "relaxed_in": "r²SCAN", "before_relaxation": {"source": "a calculated one from the Open Quantum Materials Database", "space_group": "P2_1/m", "cell": {"a": 8.191, "b": 3.479, "c": 9.279, "beta": 115.2}, "sites": [["Rb", "2e", 0.0098, 0.25, 0.2718], ["Ni", "2e", 0.5246, 0.25, 0.6109], ["V", "2e", 0.4652, 0.25, 0.1693], ["S", "2e", 0.3525, 0.25, 0.8787], ["S", "2e", 0.6624, 0.25, 0.4342], ["S", "2e", 0.7422, 0.25, 0.856]]}}, "values": {"formation_energy_eV_per_atom": -1.063, "energy_above_hull_meV_per_atom": 50, "cohesive_energy_eV_per_atom": 4.22, "band_gap_eV": 0.0, "states_at_fermi_level_per_eV_per_atom": 0.58, "unenhanced_sommerfeld_coefficient_mJ_per_K2_per_mol_of_atoms": 1.36, "density_g_per_cm3": 3.86, "volume_Å3_per_atom": 20.88, "magnetic_order": "ferrimagnetic", "kind_of_order_is_decided_in_this_method": false, "net_moment_μB_per_formula_unit": 0.25, "dimensions_of_bonding": 3, "is_polar": false, "nearest_neighbours_Å": {"Ni–S": 2.2, "V–S": 2.38, "Rb–S": 3.25}, "neighbours": {"Rb": "7 S at 3.25 to 3.38 Å", "Ni": "4 S (1 at 2.20, 2 at 2.24 and 1 at 2.32 Å), 2 Ni at 2.51 Å and 2 V at 2.85 Å [NiS₄ tetrahedron, angles 106 to 113°]", "V": "6 S at 2.38 to 2.47 Å and 2 Ni at 2.85 Å [VS₆ octahedron, angles 82 to 98°]", "S1": "3 V (1 at 2.42 and 2 at 2.47 Å) and 2 Rb at 3.25 Å", "S2": "3 Ni (2 at 2.24 and 1 at 2.32 Å), 1 V at 2.38 Å and 2 Rb at 3.38 Å", "S3": "1 Ni at 2.20 Å, 2 V at 2.40 Å and 3 Rb (2 at 3.33 and 1 at 3.36 Å)"}, "shortest_distances_of_other_pairs_Å": {"Rb–Rb": 3.57, "V–V": 3.57, "Rb–Ni": 3.94}, "lowest_mixture_of_other_formulas": [{"formula": "Rb2NiVS4", "space_group": "Fddd", "share_of_atoms": 0.667, "formation_energy_eV_per_atom": -1.199, "structure_is_from": "Alexandria"}, {"formula": "V3S4", "space_group": "C2/m", "share_of_atoms": 0.194, "formation_energy_eV_per_atom": -1.304, "structure_is_from": "the Materials Project"}, {"formula": "Ni3S2", "space_group": "R32", "share_of_atoms": 0.139, "formation_energy_eV_per_atom": -0.432, "structure_is_from": "the Materials Project"}], "energy_above_that_mixture_meV_per_atom": 50}, "notes_on_the_results": {"notes": ["Another order lies about as low in the rougher runs, and the net moment is small, so the kind of order isn't decided.", "Through its 4 S, Ni shares edges with 2 Ni and 2 V, and corners with 2 Ni (Ni–S–Ni 106°) and 1 V. Through its 6 S, V shares edges with 2 Ni and 4 V, and a corner with 1 Ni. That count leaves out Rb.", "The formation energy is relative to bcc Rb, ferromagnetic fcc Ni, bcc V and orthorhombic S₈."]}, "run_times": {"relaxation_and_ground_state": ["The learned potential PET-OMat, first guess at the structure, which DFT may not use (12 atoms): 8 s on 4 vCPUs (AMD EPYC).", "r²SCAN single point (12 atoms, 40 k-points, spin-polarised): 60 s on 4 vCPUs (Intel Xeon).", "r²SCAN relaxation, 2 runs (12 atoms, 168 k-points): 17 s (7 steps) and 48 s (spin-polarised, 13 steps) on 16 vCPUs (Intel Xeon).", "r²SCAN single point (12 atoms, 192 k-points, light settings): 28 s on 4 vCPUs (Intel Xeon).", "r²SCAN single point, 35 runs: from 8 s (12 atoms, 240 k-points, spin-polarised, light settings) to 1.7 min (24 atoms, 200 k-points, spin-polarised) on 16 vCPUs, summing to 17 min.", "r²SCAN single point with band energies (12 atoms, 400 k-points, bands at 251 k-points, spin-polarised): 49 s on 16 vCPUs (Intel Xeon).", "Together these used 5.3 vCPU-hours."]}}